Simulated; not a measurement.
{"formula": "LaPd4As3", "space_group": "P4/mmm", "property": "relaxed structure and formation energy", "method": {"name": "r²SCAN", "program": "dft", "known_error": "On compounds other than oxides and halides in our tests, it missed measured formation enthalpies by 0.06 eV per atom and volumes by 1.6% on average. Its competing phases and elements may have used any of our builds. Put on one zero, their energies agreed within 0.13 meV per atom in nine of ten, but about one magnetic run in fifty ended in another state."}, "notes": ["A learned potential took the relaxation's first steps, and DFT finished it. No distortion of lower symmetry was looked for, except any that an order of spins or orbitals brings, so the crystal may be unstable against one.", "The hull is built from a list of measured and predicted phases of these elements, in the same method. Most of those were relaxed by a learned potential and then loosely by DFT, which in a few left the potential's cell as it was.", "In our tests the cohesive energies of 22 transition metals missed by 0.4 eV per atom on average, and a compound carries its elements' errors in proportion.", "The states at the Fermi level are averaged over about 0.1 eV.", "A label such as As1 counts that element's sites, in the structure's order.", "The formation energy is relative to double hcp La, fcc Pd (ferromagnetic in r²SCAN, unlike the real metal; the moments lower that metal by about 10 meV per Pd atom) and black As (not its usual form).", "Our list of phases has no other structure of this formula, so none was compared."], "structure": {"cell": {"a": 4.271, "c": 8.146}, "sites": [["La", "1a", 0, 0, 0], ["Pd", "4i", 0, 0.5, 0.3245], ["As", "1b", 0, 0, 0.5], ["As", "2h", 0.5, 0.5, 0.1552]], "relaxed_in": "r²SCAN", "before_relaxation": {"source": "a calculated one from the Alexandria database", "space_group": "P4/mmm", "cell": {"a": 4.31, "c": 8.154}, "sites": [["La", "1a", 0, 0, 0], ["Pd", "4i", 0, 0.5, 0.3228], ["As", "1b", 0, 0, 0.5], ["As", "2h", 0.5, 0.5, 0.1557]]}}, "values": {"formation_energy_eV_per_atom": -0.721, "energy_above_hull_meV_per_atom": 63, "cohesive_energy_eV_per_atom": 4.34, "band_gap_eV": 0.0, "states_at_fermi_level_per_eV_per_atom": 0.47, "unenhanced_sommerfeld_coefficient_mJ_per_K2_per_mol_of_atoms": 1.12, "density_g_per_cm3": 8.82, "volume_Å3_per_atom": 18.57, "magnetic_order": "none", "dimensions_of_bonding": 3, "is_polar": false, "nearest_neighbours_Å": {"As–As": 2.53, "Pd–As": 2.54, "La–As": 3.27}, "neighbours": {"La": "8 As at 3.27 Å and 8 Pd at 3.40 Å [2 more As at 4.07 Å]", "Pd": "4 As (2 at 2.54 and 2 at 2.57 Å), 5 Pd (1 at 2.86 and 4 at 3.02 Å) and 2 La at 3.40 Å [PdAs₄ tetrahedron, angles 108 to 114°]", "As1": "8 Pd at 2.57 Å", "As2": "1 As at 2.53 Å, 4 Pd at 2.54 Å and 4 La at 3.27 Å"}, "lowest_mixture_of_other_formulas": [{"formula": "LaPd3As2", "space_group": "C2/m", "share_of_atoms": 0.75, "formation_energy_eV_per_atom": -0.926, "structure_is_by_analogy": true}, {"formula": "PdAs2", "space_group": "Pa-3", "share_of_atoms": 0.136, "formation_energy_eV_per_atom": -0.345, "structure_is_from": "the Materials Project"}, {"formula": "Pd7As3", "space_group": "R-3", "share_of_atoms": 0.114, "formation_energy_eV_per_atom": -0.376, "structure_is_by_analogy": true}], "energy_above_that_mixture_meV_per_atom": 63}, "notes_on_the_results": {"notes": ["Through its 8 As, La shares faces with 4 La, edges with 4 La and 8 Pd, and corners with 16 Pd. Through its 4 As, Pd shares edges with 2 La and 5 Pd, and corners with 4 La and 10 Pd (Pd–As–Pd 108 to 180°).", "No lower state came from starting with parallel or opposed spins."]}, "run_times": {"relaxation_and_ground_state": ["The learned potential PET-MAD, first guess at the structure, which DFT may not use (8 atoms): 13 s on 4 vCPUs (AMD EPYC).", "r²SCAN single point, 11 runs: from 5 s (8 atoms, 192 k-points, light settings) to 26 s (16 atoms, 128 k-points, spin-polarised, light settings) on 4 vCPUs, summing to 2.5 min.", "r²SCAN single point (16 atoms, 128 k-points, spin-polarised, light settings): 11 s on 16 vCPUs (AMD EPYC).", "r²SCAN relaxation (8 atoms, 294 k-points, 6 steps): 21 s on 4 vCPUs (AMD EPYC).", "r²SCAN single point with band energies (8 atoms, 294 k-points, bands at 158 k-points): 12 s on 4 vCPUs (AMD EPYC).", "Together these used 16 vCPU-minutes."]}}